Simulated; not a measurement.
{"formula": "CaInGaF6", "space_group": "P312", "property": "electric field gradients and quadrupole couplings", "method": {"name": "r²SCAN", "program": "dft", "known_error": "In our tests on 74 crystals, 83 quadrupole couplings of various elements lay typically 10% from the measured ones, and within 25% four times in five, though small ones can be far off."}, "notes": ["The gradients are for atoms at rest. Vzz is the tensor's principal value of largest size. A coupling is the size of eQVzz/h, for the isotope's tabulated quadrupole moment Q (Stone, IAEA, INDC(NDS)-0833, 2021).", "Spin–orbit coupling is left out, which can move the gradients at and beside In. In our tests it moved some heavy elements' by next to nothing, and Bi's in Bi₂Se₃ by over half.", "The remaining notes are on the crystal's structure and ground state.", "The gap of a halide in r²SCAN is typically 25 to 35% too narrow, by our tests."], "values": {"sites": {"Ca": {"Vzz_1e21_V_per_m2": 3.26, "asymmetry": 0.0, "isotope": "43Ca", "quadrupole_coupling_size_MHz": 3.21, "highest_NQR_line_MHz": 0.689}, "In": {"Vzz_1e21_V_per_m2": -1.28, "asymmetry": 0.0, "isotope": "115In", "quadrupole_coupling_size_MHz": 24.0, "highest_NQR_line_MHz": 4.0}, "Ga": {"Vzz_1e21_V_per_m2": 0.74, "asymmetry": 0.0, "Vzz_axis": "along c", "isotope": "69Ga", "quadrupole_coupling_size_MHz": 3.06, "highest_NQR_line_MHz": 1.53}, "F": {"Vzz_1e21_V_per_m2": 8.28, "asymmetry": 0.26}}}, "structure": {"cell": {"a": 5.667, "c": 5.632}, "sites": [["Ca", "1a", 0, 0, 0], ["In", "1d", "1/3", "2/3", 0.5], ["Ga", "1e", "2/3", "1/3", 0], ["F", "6l", 0.3794, 0.0661, 0.8098]], "relaxed_in": "r²SCAN", "starting_structure": "a calculated one from the Alexandria database"}, "ground_state": {"method": "r²SCAN", "program": "dft", "energy_above_hull_meV_per_atom": 69, "magnetic_order": "none"}, "notes_on_the_results": {"notes": ["By Löwdin's projections, Ga's p orbital along the axis of Vzz holds 0.36 electrons, and the two across it 0.38 each on average. These counts move charge from anions to cations, so they compare only between sites with like neighbours, and to about 0.03 electron. In our tests an imbalance of under 0.2 electron followed the gradient poorly."]}, "run_times": {"this_property": ["r²SCAN single point with electric field gradients (9 atoms, 7×7×7 k-mesh): 17 s on 4 vCPUs (AMD EPYC).", "r²SCAN single point (9 atoms, 7×7×7 k-mesh): 18 s on 4 vCPUs (AMD EPYC).", "Together these used 2.3 vCPU-minutes."]}}